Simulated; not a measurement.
{"formula": "Sc3ZnC", "space_group": "Imma", "property": "Bader charges", "method": {"name": "r²SCAN, with Bader's analysis of the density", "program": "our DFT code", "known_error": "In our tests on over 100 crystals, our DFT code's and VASP's mean charges of an element differed by 0.01 e in the median, and by about 0.3 e at most, in perchlorates, where our DFT code's match a calculation with all the electrons."}, "notes": ["A Bader charge is not an oxidation state: in a salt it's usually smaller, and in an alloy it also counts how the atoms share the space.", "Our own script averages the atoms' charges, and gives any maximum of the density on a bond between two like atoms of a non-metal or metalloid to those atoms.", "Electrons between the atoms, as in an electride, count as an atom's unless the density has a maximum there."], "values": {"mean_charges_e": {"Sc": 1.53, "Zn": -2.19, "C": -2.4}, "mean_basin_volumes_Å3": {"Sc": 12.2, "Zn": 34.7, "C": 18.3}}, "structure": {"cell": {"a": 6.383, "b": 8.871, "c": 6.32}, "sites": [["Sc", "4e", 0, 0.25, 0.0655], ["Sc", "8g", 0.25, 0.5327, 0.25], ["Zn", "4e", 0, 0.25, 0.5065], ["C", "4a", 0, 0, 0]], "relaxed_in": "r²SCAN", "starting_structure": "a calculated one from the Open Quantum Materials Database"}, "ground_state": {"method": "r²SCAN", "program": "our DFT code", "energy_above_hull_meV_per_atom": 0, "magnetic_order": "none"}, "run_times": {"this_property": ["Our DFT code, r²SCAN single point with Bader charges (10 atoms, 8×8×8 k-mesh): 28 s on 4 vCPUs (AMD EPYC)."]}}